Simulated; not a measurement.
{"title": "On GaF₃(01-12) at its fivefold site, one Ga atom takes 1 H in exchange for the surface's halide", "sort": "ligand exchange", "process": "A model of a step in thermal atomic layer etching. Materials and reagents are varied systematically, so this pair needn't be a known or workable etch.", "surface": "GaF₃(01-12) at its fivefold site. The reacting atom is one of the top Ga atoms, chosen for its low coordination. It starts with 5 F as neighbours, of which no F is terminal.", "notation": "Each energy is that of its equation's right side less the left, so it's negative where energy is released. What isn't in square brackets is a gas.", "series": [{"series": "On fluorides and fluorinated surfaces, a metal atom takes 1 H in exchange for the surface's halide", "what_changes": "the surface", "here": "GaF₃(01-12) at its fivefold site"}, {"series": "On surfaces of GaF₃, a metal atom takes 1 H in exchange for the surface's halide", "what_changes": "the face or the site", "here": "GaF₃(01-12) at its fivefold site"}, {"series": "On the fivefold site of the (01-12) face of a trifluoride of corner-sharing octahedra, a metal atom takes 1 H in exchange for the surface's halide", "what_changes": "the compound", "here": "GaF₃"}, {"series": "On GaF₃(01-12) at its fivefold site, one Ga atom takes 1 of an anionic ligand in exchange for the surface's halide", "what_changes": "the ligand", "here": "H"}, {"series": "On GaF₃(01-12) at its fivefold site, one Ga atom takes one H after another", "what_changes": "their number", "here": 1}], "method": {"slab": "The slab was cut from the crystal, at r²SCAN+rVV10's lattice, as a stoichiometric and nonpolar one whose ending the learned potential PET-MAD chose. Both its sides were relaxed in r²SCAN+rVV10 before its lowest atoms were held. For this record DFT relaxed all but the 56 held atoms of the slab's 192 (Ga₄₈F₁₄₄), in a periodic cell of 14.21 by 14.21 Å at 86° (2.01 nm²) that is 30 Å high.", "dft": "Plane-wave PAW DFT in our DFT code, with a cutoff of 570 eV (around which the plane waves fade out), the Γ point alone, Gaussian smearing of 0.02 eV and a dipole correction. Each gas is one molecule in a box, at the same cutoff. Structures were converged on r²SCAN+rVV10's own forces, to 0.03 eV/Å unless a doubt says otherwise, by our optimiser, in which a learned potential only chooses the next point. Each energy is then a single point with a search for lower electronic states, magnetic ones included. The values in HSE06-D3(BJ), rev-vdW-DF2, RPBE and ωB97M-V are such single points on r²SCAN+rVV10's structures, and not those methods' own minima or saddles. RPBE has no dispersion term, so can put a state that dispersion binds, as it does a large adsorbed molecule, far too high.", "search": "Each changed surface was searched with the potential PET-MAD-S 1.6, learned from r²SCAN without spin, with D3(BJ) added, in 144 to 480 relaxations from random starts, short hot dynamics, ligands placed anew and hops of anions. Only forms in which every ligand is whole and bonded to the reacting atom, and no other metal atom has moved by over 1.6 Å, were counted. Those counts include a deeper search, from new starts and with more moves of anions, for the surface without its Ga atom and 3 F. The vacancy was also searched without the limit on moves. More starts were then made from these states' forms and their relatives' (with other ligands, or more or fewer, on this slab or a like one), and most were first relaxed and ranked with a second learned potential. Such a start led DFT to the given form of [the surface without its Ga atom and 3 F, with its other metal atoms free to change sites]. This record's counts and times leave out that ranking, and the starts that weren't kept. Molecules' shapes and spins were searched with the learned potential OrbMol-v2. DFT relaxed the lowest one or few of each, and its own lowest is given. A lower form may exist.", "crystal": "The bulk crystal is GaF₃ in the space group R-3c, relaxed in r²SCAN+rVV10, with a 5×5×5 mesh of k-points."}, "known_errors": ["This sort missed our check against the temperatures at which chlorosilanes and TiCl₄ begin to etch fluoride powders, which tests only an order. Over 17 cases, the energy of an atom's whole removal from one flat face in r²SCAN+rVV10 put 28 of 38 like pairs (74%) in the measured order, where the mark was 75% and chance gives 50%. Those cases rest on seven slabs, and no other ligand or sort of surface was tested.", "A search with twice the effort and another seed led DFT to a form of one of the changed surfaces over 0.1 eV lower in 11 of 46 repeated cases (by up to 1.33 eV). Those repeats were made without any deeper search. On halides, slabs with 1.5 to 2.1 times the atoms changed 12 cases' energies by 0.076 eV on average (2.1% of their mean size), and by at most 0.22. VASP, on the same structures and where it found the same total moments, changed 26 cases' energies by 0.035 eV on average (1.3% of their mean size), and by at most 0.18. A finer k-mesh changed 24 cases' energies by 0.007 eV on average (0.2% of their mean size), and by at most 0.08.", "With two or more ligands on the atom, one search alone can miss a far lower form. ", "Molecules and crystals passed our check of the changes between like cases, against measured or tabulated enthalpies, which include the vibrations that these energies lack. r²SCAN+rVV10's mean errors, with their shares of the enthalpies' mean size, were 0.17 eV (5%) for 19 sublimations of halides, 0.10 eV (9%) for 13 gaseous dimers and adducts, 0.31 eV (33%) for 9 gas reactions that each exchange two to four F for Cl (half of it from InF₃ alone) and 0.33 eV (35%) for 4 reactions that form gaseous acetylacetonates. In the first two groups its values mostly lie above the enthalpies. On r²SCAN+rVV10's structures the four shares were 4, 8, 50 and 52% in HSE06-D3(BJ); 11, 10, 39 and 46% in rev-vdW-DF2; 43, 42, 41 and 53% in RPBE; 4, 5, 35 and 24% in ωB97M-V.", "Energies are electronic ones, extrapolated to no smearing, with no zero-point, thermal or entropy terms and no spin–orbit coupling. They hold for this slab and coverage, and the slab's size wasn't varied for this case.", "These are differences between minima. No barrier was calculated, nor any decomposition of the ligands, and each gas is the one written molecule, though some would condense or form larger ones."], "values": [{"quantity": "energy to take up the last ligand from its acid", "definition": "[the starting surface] + H₂ → [the surface with 1 H on its Ga atom and 1 F fewer] + HF", "eV": {"r²SCAN+rVV10": 1.38, "HSE06-D3(BJ)": 1.12, "rev-vdW-DF2": 1.1, "RPBE": 0.85, "ωB97M-V": 1.29}, "agreement": "The 4 methods with dispersion agree on the sign, and span 0.28 eV, or 20% of r²SCAN+rVV10's value. RPBE, without dispersion, has the same sign as r²SCAN+rVV10."}, {"quantity": "energy for the atom to leave with its ligands", "definition": "[the surface with 1 H on its Ga atom and 1 F fewer] → [the surface without its Ga atom and 3 F] + GaHF₂", "eV": {"r²SCAN+rVV10": 3.69, "HSE06-D3(BJ)": 3.3, "rev-vdW-DF2": 2.89, "RPBE": 1.65, "ωB97M-V": 3.47}, "agreement": "The 4 methods with dispersion agree on the sign, and span 0.80 eV, or 22% of r²SCAN+rVV10's value. RPBE, without dispersion, has the same sign as r²SCAN+rVV10."}, {"quantity": "energy for the atom to leave as its plain halide", "definition": "[the starting surface] → [the surface without its Ga atom and 3 F] + GaF₃", "eV": {"r²SCAN+rVV10": 4.76, "HSE06-D3(BJ)": 4.23, "rev-vdW-DF2": 3.73, "RPBE": 2.28, "ωB97M-V": 4.55}, "agreement": "The 4 methods with dispersion agree on the sign, and span 1.03 eV, or 22% of r²SCAN+rVV10's value. RPBE, without dispersion, has the same sign as r²SCAN+rVV10."}, {"quantity": "energy of the whole removal from this site", "definition": "[the starting surface] + H₂ → [the surface without its Ga atom and 3 F] + GaHF₂ + HF", "eV": {"r²SCAN+rVV10": 5.07, "HSE06-D3(BJ)": 4.42, "rev-vdW-DF2": 3.99, "RPBE": 2.5, "ωB97M-V": 4.76}, "agreement": "The 4 methods with dispersion agree on the sign, and span 1.08 eV, or 21% of r²SCAN+rVV10's value. RPBE, without dispersion, has the same sign as r²SCAN+rVV10."}, {"quantity": "energy of the vacancy's healing", "definition": "[the surface without its Ga atom and 3 F] → [the surface without its Ga atom and 3 F, with its other metal atoms free to change sites]", "eV": {"r²SCAN+rVV10": -1.06, "HSE06-D3(BJ)": -1.05, "rev-vdW-DF2": -1.06, "RPBE": -1.36, "ωB97M-V": -1.1}, "agreement": "The 4 methods with dispersion agree on the sign, and span 0.05 eV, or 5% of r²SCAN+rVV10's value. RPBE, without dispersion, has the same sign as r²SCAN+rVV10."}, {"quantity": "energy of the whole removal from the bulk crystal", "definition": "[one Ga atom's share of the bulk crystal] + H₂ → GaHF₂ + HF", "eV": {"r²SCAN+rVV10": 3.24, "HSE06-D3(BJ)": 2.72, "rev-vdW-DF2": 2.47, "RPBE": 1.36, "ωB97M-V": 2.97}, "agreement": "The 4 methods with dispersion agree on the sign, and span 0.77 eV, or 24% of r²SCAN+rVV10's value. RPBE, without dispersion, has the same sign as r²SCAN+rVV10."}, {"quantity": "dimerisation energy of the product", "definition": "2 GaHF₂ → (GaHF₂)₂", "eV": {"r²SCAN+rVV10": -1.89, "HSE06-D3(BJ)": -1.68, "rev-vdW-DF2": -1.54, "RPBE": -1.19, "ωB97M-V": -1.77}, "agreement": "The 4 methods with dispersion agree on the sign, and span 0.35 eV, or 19% of r²SCAN+rVV10's value. RPBE, without dispersion, has the same sign as r²SCAN+rVV10."}, {"quantity": "energy to take up the last ligand from another reagent", "definition": "[the starting surface] + SiH₄ → [the surface with 1 H on its Ga atom and 1 F fewer] + SiH₃F", "eV": {"r²SCAN+rVV10": 0.22, "HSE06-D3(BJ)": 0.12, "rev-vdW-DF2": 0.0, "RPBE": -0.12, "ωB97M-V": 0.19}, "agreement": "The 4 methods with dispersion span 0.22 eV, or 100% of r²SCAN+rVV10's value. RPBE, without dispersion, has the opposite sign to r²SCAN+rVV10."}, {"quantity": "energy of the whole removal from this site by that reagent", "definition": "[the starting surface] + SiH₄ → [the surface without its Ga atom and 3 F] + GaHF₂ + SiH₃F", "eV": {"r²SCAN+rVV10": 3.92, "HSE06-D3(BJ)": 3.42, "rev-vdW-DF2": 2.89, "RPBE": 1.53, "ωB97M-V": 3.66}, "agreement": "The 4 methods with dispersion agree on the sign, and span 1.03 eV, or 26% of r²SCAN+rVV10's value. RPBE, without dispersion, has the same sign as r²SCAN+rVV10."}], "notes": ["In the search for the surface with 1 H on its Ga atom and 1 F fewer, the learned potential met a form 2.78 eV below its own lowest, in which a ligand broke up or bonded to another atom than a metal's, and which DFT didn't calculate. That form was passed over, so the state may be metastable.", "The energies of leaving and removal are to the vacancy at the atom's own site. Adding the energy of healing gives them once its neighbours have moved."], "states": {"about": "All of these are r²SCAN+rVV10's, unless a key names another method. An atom's number is its place in the cell, and a bonded neighbour is any atom within about 1.3 times the sum of the covalent radii. A slab's gap and edges are those of the whole thin slab at its k-points, surface states and underside included, so they aren't the material's own. Where a molecule has no bound empty level, its LUMO is a state of its box. The dipole is the whole cell's, and is positive where its positive end is on top. Numbers differ from state to state. Positions are those of the reacting atom, its ligands and their bonded neighbours, or of the atoms around a vacancy, with the vacuum along +z.", "each": [{"state": "the starting surface", "formula": "Ga₄₈F₁₄₄", "bonded_neighbours_Å": {"Ga44": "F173 1.83, F96 1.84, F172 1.84, F171 1.85, F175 1.85"}, "bonds_that_tie_it_to_the_surface_Å": {"Ga44": [1.83, 1.84, 1.84, 1.85, 1.85]}, "bader_charges_e": {"Ga44": 2.23}, "gap_eV": {"r²SCAN+rVV10": 4.49, "HSE06-D3(BJ)": 6.03}, "band_edges_from_the_vacuum_eV": {"r²SCAN+rVV10": {"highest_filled": -10.25, "lowest_empty": -5.76}, "HSE06-D3(BJ)": {"highest_filled": -11.43, "lowest_empty": -5.4}}, "dipole_e_Å": 0.0, "positions_Å": "Ga44 1.17 7.77 14.68; F96 -0.48 7.32 15.37; F171 2.97 8.10 14.45; F172 1.01 9.45 15.44; F173 0.60 8.18 12.99; F175 1.55 5.98 14.48"}, {"state": "the surface with 1 H on its Ga atom and 1 F fewer", "formula": "Ga₄₈HF₁₄₃", "other_starts_relaxed_by_dft_lie_higher_by_eV": [0.0, 0.33], "bonded_neighbours_Å": {"Ga44": "H192 1.58, F96 1.86, F172 1.86, F171 1.90, F174 1.91"}, "bonds_that_tie_it_to_the_surface_Å": {"Ga44": [1.86, 1.86, 1.9, 1.91]}, "ligands'_bonds_to_metal_atoms_Å": ["H: H192–Ga44 1.58, H192–Ga46 1.99"], "rise_from_its_starting_place_Å": 0.0, "bader_charges_e": {"Ga44": 1.98, "H192": -0.4}, "gap_eV": {"r²SCAN+rVV10": 4.44, "HSE06-D3(BJ)": 5.83}, "band_edges_from_the_vacuum_eV": {"r²SCAN+rVV10": {"highest_filled": -10.15, "lowest_empty": -5.71}, "HSE06-D3(BJ)": {"highest_filled": -11.18, "lowest_empty": -5.35}}, "dipole_e_Å": 0.02, "positions_Å": "Ga44 1.32 7.78 14.69; Ga46 4.81 7.73 15.14; F96 -0.37 7.34 15.33; F171 0.98 9.52 15.39; F172 0.64 8.18 13.00; F174 1.57 5.91 14.37; H192 2.88 7.99 14.72"}, {"state": "H₂", "formula": "H₂", "bonded_neighbours_Å": {"H1": "H2 0.74"}, "bader_charges_e": {"H1": 0.0, "H2": 0.0}}, {"state": "HF", "formula": "HF", "bonded_neighbours_Å": {"H1": "F2 0.92"}, "bader_charges_e": {"H1": 0.72, "F2": -0.72}}, {"state": "the surface without its Ga atom and 3 F", "formula": "Ga₄₇F₁₄₁", "other_starts_relaxed_by_dft_lie_higher_by_eV": [0.08, 0.1, 0.12, 0.19], "bonded_neighbours_Å": {"F170": "Ga40 1.77", "F172": "Ga44 1.72", "F95": "Ga15 1.73", "Ga47": "F180 1.72, F158 1.84, F173 1.89, F166 1.92, F76 1.93", "Ga44": "F172 1.72, F168 1.85, F169 1.89, F98 1.91, F171 1.92", "Ga45": "F179 1.72, F140 1.83, F127 1.86, F148 1.94, F167 1.97", "Ga31": "F174 1.86, F138 1.87, F141 1.90, F139 1.91, F137 1.92, F140 1.94"}, "gap_eV": {"r²SCAN+rVV10": 4.33, "HSE06-D3(BJ)": 5.87}, "dipole_e_Å": 0.64, "positions_Å": "Ga31 8.52 7.81 14.83; Ga44 1.09 4.17 14.93; Ga45 5.00 7.67 15.12; Ga47 1.45 11.27 14.92; F95 12.64 7.85 16.36; F170 0.66 8.26 12.97; F172 1.39 5.84 15.25"}, {"state": "GaHF₂", "formula": "GaHF₂", "bonded_neighbours_Å": {"Ga1": "H2 1.51, F4 1.73, F3 1.73"}, "bader_charges_e": {"Ga1": 1.7, "H2": -0.27, "F3": -0.72, "F4": -0.72}, "homo_lumo_gap_eV": {"r²SCAN+rVV10": 7.3, "HSE06-D3(BJ)": 8.28}, "positions_Å": "Ga1 7.71 8.15 8.11; H2 6.95 8.38 9.40; F3 9.06 7.08 7.94; F4 7.34 8.92 6.61"}, {"state": "GaF₃", "formula": "GaF₃", "bonded_neighbours_Å": {"Ga1": "F4 1.72, F2 1.72, F3 1.72"}, "bader_charges_e": {"Ga1": 2.07, "F4": -0.69}}, {"state": "the surface without its Ga atom and 3 F, with its other metal atoms free to change sites", "formula": "Ga₄₇F₁₄₁", "other_starts_relaxed_by_dft_lie_higher_by_eV": [0.74, 0.94, 0.95, 1.15, 1.26], "bonded_neighbours_Å": {"F172": "Ga45 1.95, Ga44 1.96", "Ga45": "F95 1.85, F170 1.86, F169 1.90, F172 1.95, F97 1.98, F96 1.99", "F169": "Ga45 1.90, Ga47 1.97", "F170": "Ga45 1.86, Ga40 1.89", "F95": "Ga45 1.85, Ga15 1.92", "Ga15": "F174 1.71, F179 1.89, F99 1.90, F177 1.91, F95 1.92", "Ga31": "F139 1.72, F138 1.84, F137 1.90, F166 1.91, F127 2.01", "Ga16": "F102 1.85, F101 1.87, F100 1.89, F177 1.90, F99 1.91, F98 1.93"}, "gap_eV": {"r²SCAN+rVV10": 4.44, "HSE06-D3(BJ)": 5.98}, "dipole_e_Å": 0.3}, {"state": "(GaHF₂)₂", "formula": "Ga₂H₂F₄", "other_starts_relaxed_by_dft_lie_higher_by_eV": [0.05], "bonded_neighbours_Å": {"Ga1": "H2 1.51, F3 1.73, F4 1.91, F7 1.91", "Ga5": "H6 1.51, F8 1.73, F7 1.91, F4 1.91"}, "bader_charges_e": {"Ga1": 1.75, "Ga5": 1.75, "H6": -0.28, "F8": -0.73}}, {"state": "SiH₄", "formula": "SiH₄", "bonded_neighbours_Å": {"Si1": "H2 1.48, H4 1.48, H3 1.48, H5 1.48"}, "bader_charges_e": {"Si1": 2.77, "H5": -0.69}}, {"state": "SiH₃F", "formula": "SiH₃F", "bonded_neighbours_Å": {"Si1": "H3 1.48, H2 1.48, H4 1.48, F5 1.60"}, "bader_charges_e": {"Si1": 2.96, "H4": -0.7, "F5": -0.87}}]}, "run_times": ["r²SCAN+rVV10 relaxation in our DFT code, with the learned potential PET-MAD choosing the steps, 15 runs (188 to 192 atoms): 59 to 409 s each on 16 vCPUs (AMD EPYC, AMD EPYC 9755, Intel Xeon).", "r²SCAN+rVV10 single point in our DFT code, with a search for lower electronic states, 15 runs (188 to 192 atoms): 98 to 512 s each on 16 vCPUs (AMD EPYC, AMD EPYC 9755, Intel Xeon).", "search for low forms with the learned potential PET-MAD and D3(BJ), 5 runs (188 to 192 atoms): 2,524 to 4,671 s each on 16 vCPUs (AMD EPYC, Intel Xeon).", "search for low forms with the learned potential PET-MAD and D3(BJ) (192 atoms): 2,441 s on 32 vCPUs (Intel Xeon).", "rev-vdW-DF2 single point in our DFT code, with a search for lower electronic states, 4 runs (188 to 192 atoms): 71 to 220 s each on 16 vCPUs (AMD EPYC, AMD EPYC 9755, Intel Xeon).", "RPBE single point in our DFT code, with a search for lower electronic states, 4 runs (188 to 192 atoms): 50 to 272 s each on 16 vCPUs (AMD EPYC, AMD EPYC 9755, Intel Xeon).", "HSE06-D3(BJ) single point in our DFT code, with a search for lower electronic states, 2 runs (188 to 192 atoms): 20 to 21 s each on one H200.", "ωB97M-V single point in our DFT code, with a search for lower electronic states (192 atoms): 58 s on one H200.", "HSE06-D3(BJ) single point in our DFT code, with a search for lower electronic states (192 atoms): 1,474 s on 16 vCPUs (Intel Xeon).", "a run of our DFT code that needed more memory (192 atoms): 707 s on 16 vCPUs (AMD EPYC).", "ωB97M-V single point in our DFT code, with a search for lower electronic states (192 atoms): 2,186 s on 32 vCPUs (Intel Xeon).", "search for a molecule's low forms with the learned potential OrbMol-v2, 7 runs (2 to 7 atoms): 10 to 21 s each on 8 vCPUs (AMD EPYC, Intel Xeon).", "r²SCAN+rVV10 relaxation of a molecule in our DFT code, with the learned potential OrbMol-v2 choosing the steps, 8 runs (2 to 8 atoms): 10 to 37 s each on 16 vCPUs (AMD EPYC).", "r²SCAN+rVV10 single point of a molecule in our DFT code, with a search for lower electronic states, 8 runs (2 to 8 atoms): 29 to 86 s each on 8 vCPUs (AMD EPYC).", "rev-vdW-DF2 single point of a molecule in our DFT code, with a search for lower electronic states, 7 runs (2 to 8 atoms): 16 to 45 s each on 8 vCPUs (AMD EPYC, Intel Xeon).", "RPBE single point of a molecule in our DFT code, with a search for lower electronic states, 7 runs (2 to 8 atoms): 8 to 16 s each on 8 vCPUs (AMD EPYC).", "HSE06-D3(BJ) single point of a molecule in our DFT code, with a search for lower electronic states, 6 runs (2 to 5 atoms): 19 to 47 s each on 8 vCPUs (AMD EPYC, Intel Xeon).", "ωB97M-V single point of a molecule in our DFT code, with a search for lower electronic states, 6 runs (2 to 5 atoms): 61 to 215 s each on 8 vCPUs (AMD EPYC).", "ωB97M-V single point in our DFT code, with a search for lower electronic states, 2 runs (188 atoms): 59 to 64 s each on one H100.", "HSE06-D3(BJ) single point in our DFT code, with a search for lower electronic states (188 atoms): 21 s on one H100.", "HSE06-D3(BJ) single point of a molecule in our DFT code, with a search for lower electronic states (8 atoms): 9 s on one H200.", "ωB97M-V single point of a molecule in our DFT code, with a search for lower electronic states (8 atoms): 16 s on one H200.", "r²SCAN+rVV10 single point of the bulk crystal in our DFT code, with a search for lower electronic states (8 atoms): 5 s on 16 vCPUs (AMD EPYC).", "rev-vdW-DF2 single point of the bulk crystal in our DFT code, with a search for lower electronic states (8 atoms): 5 s on 16 vCPUs (AMD EPYC).", "RPBE single point of the bulk crystal in our DFT code, with a search for lower electronic states (8 atoms): 4 s on 16 vCPUs (AMD EPYC).", "HSE06-D3(BJ) single point of the bulk crystal in our DFT code, with a search for lower electronic states (8 atoms): 56 s on 16 vCPUs (AMD EPYC).", "ωB97M-V single point of the bulk crystal in our DFT code, with a search for lower electronic states (8 atoms): 18 s on one H200."]}